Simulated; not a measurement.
{"property": "formation energy and charge levels of a defect in a 2D semiconductor or insulator", "host": "monolayer MoSe₂ (2H)", "formula": "MoSe2", "defect": "Zr on a site of Mo beside an adatom of H", "symbol": "Zr_Mo–H_ad", "series": ["Atoms on a site of Mo, beside an adatom of H, in monolayer MoSe₂, with what is put in changing", "Monolayers with Zr on the site of a cation beside H as an adatom, with the host changing"], "method": "Plane-wave PAW DFT in our DFT code, on a free-standing monolayer that repeats only in its plane, with no symmetry and no vibrations. r²SCAN+rVV10 made 105 rough relaxations in a cell of 48 sites at one k-point, from different sites, remade bonds, random moves and net spins, and from the lowest neutral shapes among 120 relaxations in the learned potential PET-MAD and in another. r²SCAN+rVV10 relaxed the lowest few at each charge in the main cell of 108 sites at Γ, and HSE06, which has no dispersion here, relaxed the lowest few of those, and each charge's shape at the next. r²SCAN+rVV10 also tried HSE06's lowest. rev-vdW-DF2 relaxed only r²SCAN+rVV10's lowest, or failing that HSE06's. Each of these three functionals has its own lattice, which is held. Forces were brought under 0.025 eV/Å. The charges from −2 to +2 were tried. The screened hybrid is a single point on HSE06's structure. It is r²SCAN with a share of exact exchange that follows the sheet's calculated screening, from 6% at short range to 100% at long range. Spin–orbit coupling is only in the values that name it, which are single points with any moment along the normal. Each listed charge's lowest state in the main cell was tested by our DFT code's search for lower electronic states. A charged cell is corrected to a lone defect by our own form of the dielectric-slab correction (after Komsa and others, Phys. Rev. X 4, 031044), with r²SCAN+rVV10's static polarisabilities and the far atoms' potentials.", "lab_check_and_known_error": "This kind missed its lab check for levels, sites and ionisation energies, and passed it for the type of doping. The levels were measured by tunnelling in Mo and W dichalcogenides on substrates, while these sheets are free, and are themselves uncertain by 0.1 to 0.35 eV. With spin–orbit shifts added, HSE06's one-electron levels missed 21 measured depths by 0.30 eV on average (14% of the gap, against a mark of 10%), mostly by being shallower, and ordered 87% of clearly different pairs rightly. Its charge transition levels missed 12 by 0.29 eV (15%), the screened hybrid's by 0.27 (14%), and both ordered only 55% rightly. HSE06 had the measured type of doping in 24 of 26 cases, and the site, shape or spin in 10 of 14, some of them measured on thicker crystals, and two hosts' ionisation energies missed by 3% on average. Before doubtful measurements were set aside those were 25 of 29, 10 of 15 and, for three hosts, 6%. No formation energy was checked against a measurement. In r²SCAN+rVV10, and mostly in Mo and W dichalcogenides, a cell about twice as large moved formation energies and levels by 0.02 eV on average (under 1% of the mean energy or gap), though a shallow carrier's can move by 0.2. In that functional VASP repeated 49 formation energies to 0.02 eV on average (0.7% of their mean size), and 99 levels to under 0.01 eV (0.3% of the gap). In 59 cases from across this kind, a search with three times the starts found an HSE06 state that was over 0.1 eV lower (4% of a typical gap) at 10 of 195 charges, by up to 0.85 eV, though at none in a Mo or W dichalcogenide.", "definitions": "A defect counts as named while its guests stay near their sites and no other atom leaves its own by most of a bond. Other defects of the same atoms, such as swaps, weren't searched in full. Charge transition levels are thermodynamic, between the lowest shapes and spins found at each charge, and include the weakly screened energy of charging a sheet in vacuum. Of the band gaps, only the screened hybrid's and G₀W₀'s have that energy too, so a level just beyond another method's edge (a negative depth) can be inside a free sheet's gap. The screened hybrid's depths can be a few tenths of an eV too large, as its gap is mostly wider than G₀W₀'s and lacks spin–orbit coupling. A substrate or a dielectric would narrow the gap, and make donors and acceptors shallower. A carrier spreads over the cell if its mean weight on the outer half of the atoms is over 60% of that on all. A charge that is only such a carrier isn't counted, and a method that doesn't hold a charge has no value for its levels. A defect that is positive at mid-gap acts as a donor, and one that is negative as an acceptor, while a neutral one may still be a deep trap. There two charges are given where a level lies within 0.1 eV, and a neutral defect's spread carrier counts as given up. The screening length is 2π times the in-plane polarisability. One-electron levels are Kohn–Sham eigenvalues above that method's valence band, aligned by the far atoms with no charge correction. They're among the ten bands on either side of the last filled one, less those that spread over the cell. Without spin or spin–orbit coupling each holds two electrons. HSE06's solid reservoirs have r²SCAN+rVV10's cells, which are scaled to its own minimum unless they hold layers, chains or molecules. In a limit that is rich in one of the host's elements, the monolayer sets the other's, and no further compound is considered. A method in which the monolayer is unstable against its elements has no such limits. Heights count from the bent sheet, and nearest atoms are in Å from the defect's middle, with z along the normal. Moments are Hirshfeld's. A small v is a vacancy.", "notes": ["In HSE06 and r²SCAN+rVV10 neutral Zr_Mo–H_ad is metastable, since the same atoms are lower as another defect, which is described at the end. No barrier between them was calculated, and no other neutral value is of that form.", "Zr_Mo–H_ad(+1) is counted, in r²SCAN+rVV10 and the runs that start from it, with a net spin of 0 μB.", "Zr_Mo–H_ad(+1) has another spin within 0.05 eV in HSE06, so its spin is undecided.", "In HSE06 the level to the charge +2 lies well inside the valence band, and isn't listed.", "In r²SCAN+rVV10 the level to the charge -2 lies well inside the conduction band, and isn't listed.", "In the screened hybrid the charge +1 is stable over less than 0.15 eV, which is within the method's error."], "host_values": {"lattice_constants_Å": {"HSE06": [3.281], "r²SCAN+rVV10": [3.304], "rev-vdW-DF2": [3.304]}, "bonds_in_HSE06_Å": {"Mo–Se": [2.51]}, "band_gap_eV": {"HSE06": 1.98, "screened hybrid": 2.44, "r²SCAN+rVV10": 1.57, "rev-vdW-DF2": 1.49, "r²SCAN+rVV10 with spin–orbit coupling": 1.46, "G₀W₀ from r²SCAN, on HSE06's structure": 2.18}, "valence_band_from_the_vacuum_eV": {"HSE06": -5.72, "screened hybrid": -5.99, "r²SCAN+rVV10": -5.58, "rev-vdW-DF2": -5.53, "r²SCAN+rVV10 with spin–orbit coupling": -5.48}, "static_screening_length_in_r²SCAN+rVV10_Å": 49.5, "carriers_trapped_by_the_perfect_sheet": {"about": "In the same cells and methods, the sheet with no defect was searched for a pair of holes or of electrons that traps itself, from joined atoms and broken bonds, and in HSE06 for a single carrier, from a few distortions. A positive depth means that they are lower trapped than in the band, and a negative one that the state is metastable. No barrier to trapping was calculated, and none of this was checked against a measurement.", "states": [{"carriers": "an electron", "structure_in_HSE06": "No bond is made or broken. The largest moment is 0.53 μB, on Mo.", "transition": "(0/-1)", "below_the_conduction_band_eV": {"HSE06": -0.29, "screened hybrid": -0.07}}]}, "formation_energy_eV_per_formula_unit": {"HSE06": -2.31, "r²SCAN+rVV10": -2.05, "rev-vdW-DF2": -1.85}}, "formation_energy_when_neutral_eV": {"caution": "Some of these results are doubtful; see the notes after them.", "from hcp Zr, H₂ gas and bcc Mo": {"HSE06": -0.27, "r²SCAN+rVV10": -0.37, "rev-vdW-DF2": -0.16}, "on the two limits": "They are lower bounds, since a guest's own compounds with the host's elements may form first, which can raise them by several eV.", "Mo-rich, with Zr from hcp Zr and H from H₂ gas": {"HSE06": -0.27, "r²SCAN+rVV10": -0.37, "rev-vdW-DF2": -0.16}, "Se-rich, with Zr from hcp Zr and H from H₂ gas": {"HSE06": -2.58, "r²SCAN+rVV10": -2.41, "rev-vdW-DF2": -2.0}, "notes_on_the_results": {"caution": ["At the charge 0 the same atoms were 0.7 eV lower as another defect, in HSE06, which isn't counted."]}}, "energy_to_part_it_into_its_two_neutral_defects_eV": {"HSE06": 1.41, "r²SCAN+rVV10": 1.34, "rev-vdW-DF2": 1.42}, "charge_with_the_Fermi_level_at_mid_gap": {"HSE06": "-1", "screened hybrid": "-1", "r²SCAN+rVV10": "-1", "rev-vdW-DF2": "-1"}, "charges_stable_within_the_gap": {"HSE06": [0, -1], "screened hybrid": [1, 0, -1]}, "charge_transition_levels": [{"transition": "(+1/0)", "caution": "Some of these results are doubtful; see the notes after them.", "from_the_vacuum_eV": {"HSE06": -5.88, "screened hybrid": -5.87, "r²SCAN+rVV10": -5.84, "rev-vdW-DF2": -5.77, "r²SCAN+rVV10 with spin–orbit coupling": -5.76}, "above_the_valence_band_eV": {"HSE06": -0.16, "screened hybrid": 0.11, "r²SCAN+rVV10": -0.26, "rev-vdW-DF2": -0.23, "r²SCAN+rVV10 with spin–orbit coupling": -0.28}, "below_the_conduction_band_eV": {"HSE06": 2.14, "screened hybrid": 2.32, "r²SCAN+rVV10": 1.83, "rev-vdW-DF2": 1.73, "r²SCAN+rVV10 with spin–orbit coupling": 1.74}, "notes_on_the_results": {"caution": ["The defect overlaps its images, so this value depends on the cell's size. In r²SCAN+rVV10 it moves by -0.14 eV from Γ to the zone's boundary. At the charge +1, r²SCAN+rVV10 has another shape or spin than HSE06, and rev-vdW-DF2 starts from that. At the charge +1 the same atoms were 0.9 eV lower as another defect, in r²SCAN+rVV10's rough search, which isn't counted. At the charge 0 the same atoms were 0.7 eV lower as another defect, in HSE06, which isn't counted."]}}, {"transition": "(0/-1)", "caution": "Some of these results are doubtful; see the notes after them.", "from_the_vacuum_eV": {"HSE06": -5.02, "screened hybrid": -5.03, "r²SCAN+rVV10": -5.03, "rev-vdW-DF2": -5.05, "r²SCAN+rVV10 with spin–orbit coupling": -5.01}, "above_the_valence_band_eV": {"HSE06": 0.7, "screened hybrid": 0.96, "r²SCAN+rVV10": 0.55, "rev-vdW-DF2": 0.49, "r²SCAN+rVV10 with spin–orbit coupling": 0.47}, "below_the_conduction_band_eV": {"HSE06": 1.27, "screened hybrid": 1.48, "r²SCAN+rVV10": 1.02, "rev-vdW-DF2": 1.01, "r²SCAN+rVV10 with spin–orbit coupling": 0.99}, "notes_on_the_results": {"caution": ["At the charge 0 the same atoms were 0.7 eV lower as another defect, in HSE06, which isn't counted. At the charge -1 the same atoms were 0.7 eV lower as another defect, in r²SCAN+rVV10's rough search, which isn't counted."]}}], "agreement_of_the_methods": "HSE06, r²SCAN+rVV10 and rev-vdW-DF2 agree on the sign of the formation energy from the elements, and span 0.21 eV, or 57% of the largest. HSE06, screened hybrid, r²SCAN+rVV10 and rev-vdW-DF2 agree on its charge at mid-gap. From the vacuum, the 4 functionals' (+1/0) levels span 0.11 eV, or 6% of HSE06's gap. From the vacuum, the 4 functionals' (0/-1) levels span 0.03 eV, or 2% of HSE06's gap.", "states": [{"charge": 1, "method": "HSE06", "net_spin_μB": 2, "structure": "One Zr lies 0.05 Å sideways from a site of Mo, with 1 H at 2.09 Å, 6 Se at 2.59, 2.61, 2.65 (×2), 2.68 and 2.82 Å and 6 Mo at 3.29 (×2), 3.37, 3.39 and 3.42 (×2) Å. One H lies 1.99 Å along the normal and 0.63 Å sideways from a site of Mo, with 1 Se at 1.56 Å and 1 Zr at 2.09 Å. The Zr and the H are 2.08 Å apart.", "largest_moments_μB": ["Mo 0.39", "Mo 0.38", "Mo 0.38", "Mo 0.26", "Zr 0.18", "Mo 0.06"], "Bader_charges_e": ["Zr +1.79", "H -0.09"], "one_electron_levels_in_the_gap_eV": {"HSE06": ["1.68: up, empty, 71% on Mo, 27% on Se", "1.95: up, empty, 63% on Mo, 34% on Se", "0.41: down, empty, 63% on Mo, 28% on Se, 8% on Zr", "0.57: down, empty, 61% on Mo, 29% on Se, 9% on Zr"], "r²SCAN+rVV10 with spin–orbit coupling": ["0.09 (×2): empty"]}, "charge_correction_eV": 0.7, "nearest_atoms": ["Zr -0.24 0.17 0.02", "H 0.24 -0.17 2.02", "Se 1.60 -0.92 1.85", "Se -2.06 -0.86 1.68", "Se -0.29 2.20 1.72", "Se 1.46 -0.86 -1.65", "Se -2.02 -0.85 -1.66", "Se -0.29 2.17 -1.67", "Mo 3.05 0.18 0.06", "Mo 1.39 3.05 0.03", "Mo 1.41 -2.76 0.04", "Mo -1.94 3.10 0.01", "Mo -3.67 0.12 0.00", "Mo -2.01 -2.75 0.01", "Se -0.31 -3.65 1.66", "Se 3.02 2.09 1.68"], "next_states_found": [{"higher_by_eV": {"HSE06": 0.01}, "net_spin_μB": 0, "structure": "One Zr lies 0.05 Å sideways from a site of Mo, with 1 H at 2.09 Å, 6 Se at 2.59, 2.61, 2.65 (×2), 2.67 and 2.82 Å and 6 Mo at 3.29 (×2), 3.37, 3.39 and 3.42 (×2) Å. One H lies 1.99 Å along the normal and 0.63 Å sideways from a site of Mo, with 1 Se at 1.56 Å and 1 Zr at 2.09 Å. The Zr and the H are 2.08 Å apart. Its moments are opposed (a broken-symmetry state), so this isn't a true gap between multiplets."}]}, {"charge": 0, "method": "HSE06", "net_spin_μB": 1, "structure": "One Zr lies 0.05 Å sideways from a site of Mo, with 1 H at 2.07 Å, 6 Se at 2.59, 2.63 (×2), 2.66 (×2) and 2.79 Å and 6 Mo at 3.29 (×2), 3.34 (×2) and 3.42 (×2) Å. One H lies 1.99 Å along the normal and 0.59 Å sideways from a site of Mo, with 1 Se at 1.57 Å and 1 Zr at 2.07 Å. The Zr and the H are 2.08 Å apart.", "largest_moments_μB": ["Mo 0.38", "Mo 0.38", "Zr 0.09"], "Bader_charges_e": ["Zr +1.77", "H -0.09"], "one_electron_levels_in_the_gap_eV": {"HSE06": ["1.84: up, empty, 71% on Mo, 27% on Se", "0.69: down, empty, 60% on Mo, 29% on Se, 9% on Zr"], "r²SCAN+rVV10 with spin–orbit coupling": ["0.24: empty"]}, "nearest_atoms": ["Zr -0.24 0.14 0.02", "H 0.24 -0.14 2.02", "Se 1.59 -0.92 1.84", "Se -0.28 2.20 1.70", "Se -2.05 -0.86 1.70", "Se 1.46 -0.85 -1.66", "Se -2.01 -0.84 -1.66", "Se -0.28 2.16 -1.66", "Mo 3.05 0.17 0.05", "Mo 1.37 -2.73 0.05", "Mo 1.40 3.05 0.02", "Mo -1.94 -2.74 0.02", "Mo -1.92 3.11 0.01", "Mo -3.65 0.11 0.01", "Se 3.02 2.09 1.68", "Se -0.30 -3.66 1.68"], "next_states_found": [{"higher_by_eV": {"HSE06": 0.2}, "net_spin_μB": 1, "structure": "One Zr lies 0.13 Å sideways from a site of Mo, with 6 Se at 2.58 (×2), 2.64 (×3) and 2.65 Å and 6 Mo at 3.21, 3.27 (×2), 3.43, 3.47 and 3.56 Å. One H lies 1.34 Å beyond the sheet's outer plane of atoms, leaning from its nearest atom, with 1 Se at 1.47 Å. The Zr and the H are 3.91 Å apart."}]}, {"charge": -1, "method": "HSE06", "net_spin_μB": 0, "structure": "One Zr lies on a site of Mo, with 1 H at 2.05 Å, 6 Se at 2.62 (×3), 2.65 (×2) and 2.79 Å and 6 Mo at 3.34 Å. One H lies 1.96 Å along the normal and 0.55 Å sideways from a site of Mo, with 1 Se at 1.59 Å and 1 Zr at 2.05 Å. The Zr and the H are 2.05 Å apart.", "Bader_charges_e": ["Zr +1.75", "H -0.08"], "one_electron_levels_in_the_gap_eV": {"HSE06": ["0.16 (×2): filled, 68% on Mo, 26% on Se, 5% on Zr"], "r²SCAN+rVV10 with spin–orbit coupling": ["0.01 (×2): filled", "0.15 (×2): filled"]}, "charge_correction_eV": 0.72, "nearest_atoms": ["Zr -0.24 0.14 0.01", "H 0.24 -0.14 1.98", "Se 1.61 -0.93 1.81", "Se -2.00 -0.87 1.71", "Se -0.24 2.17 1.71", "Se 1.50 -0.87 -1.66", "Se -0.23 2.14 -1.69", "Se -1.96 -0.87 -1.69", "Mo -1.89 3.03 0.01", "Mo -3.57 0.13 0.01", "Mo 1.43 -2.75 0.04", "Mo 3.10 0.14 0.04", "Mo 1.43 3.03 0.02", "Mo -1.91 -2.75 0.02", "Se -0.25 -3.67 1.67", "Se 3.05 2.06 1.67"], "next_states_found": [{"higher_by_eV": {"HSE06": 0.19}, "net_spin_μB": 0, "structure": "One Zr lies 0.09 Å sideways from a site of Mo, with 6 Se at 2.62 (×5) and 2.64 Å and 6 Mo at 3.27 (×2), 3.34 (×2) and 3.45 (×2) Å. One H lies 1.33 Å beyond the sheet's outer plane of atoms, leaning from its nearest atom, with 1 Se at 1.47 Å. The Zr and the H are 3.95 Å apart."}]}], "lowest_neutral_shapes_of_the_search": [{"method": "r²SCAN+rVV10, roughly, in the small cell", "above_the_lowest_eV": 0.0, "net_spin_μB": 1, "structure": "One Zr lies 0.05 Å sideways from a site of Mo, with 1 H at 2.07 Å, 6 Se at 2.60, 2.65 (×2), 2.67 (×2) and 2.79 Å and 6 Mo at 3.29 (×2), 3.35 (×2), 3.41 and 3.43 Å. One H lies 1.98 Å along the normal and 0.59 Å sideways from a site of Mo, with 1 Se at 1.58 Å and 1 Zr at 2.07 Å. The Zr and the H are 2.07 Å apart."}, {"method": "r²SCAN+rVV10, roughly, in the small cell", "above_the_lowest_eV": 0.2, "net_spin_μB": 1, "structure": "One Zr lies 0.12 Å sideways from a site of Mo, with 6 Se at 2.60 (×2), 2.64 (×3) and 2.67 Å and 6 Mo at 3.23, 3.29 (×2), 3.44, 3.47 and 3.54 Å. One H lies 1.35 Å beyond the sheet's outer plane of atoms, leaning from its nearest atom, with 1 Se at 1.48 Å. The Zr and the H are 3.93 Å apart."}, {"method": "r²SCAN+rVV10, roughly, in the small cell", "above_the_lowest_eV": 0.37, "net_spin_μB": 1, "structure": "One Zr lies 0.06 Å sideways from a site of Mo, with 6 Se at 2.62 (×2), 2.64 (×3) and 2.66 Å and 6 Mo at 3.28, 3.31, 3.33, 3.39 and 3.42 (×2) Å. One H lies 0.18 Å beyond the sheet's outer plane of atoms, with 1 Se at 1.63 Å and 1 Mo at 1.88 Å. The Zr and the H are 3.71 Å apart."}], "the_same_neutral_atoms_as_another_defect": {"lower_by_eV": {"HSE06": 0.7, "r²SCAN+rVV10": 0.76}, "method": "HSE06", "net_spin_μB": 1, "structure": "One Zr lies 0.05 Å sideways from a site of Mo, with 1 H at 2.05 Å, 6 Se at 2.63 (×4) and 2.67 (×2) Å and 6 Mo at 3.29, 3.31 (×2), 3.37, 3.39 and 3.42 Å. One H lies in the sheet's middle plane, in a hollow, with 2 Mo at 1.87 Å and 1 Zr at 2.05 Å. The Zr and the H are 2.05 Å apart."}, "run_times": ["r²SCAN+rVV10 single point in our DFT code (48 atoms): 16 s on 4 vCPUs (AMD EPYC).", "r²SCAN+rVV10 rough relaxations of the search, up to eight in turn, in our DFT code, 15 runs (49 atoms): 144 to 2,069 s each on 4 vCPUs (AMD EPYC 9755).", "relaxations with a learned potential, and not DFT (49 atoms): 6 s on one shared H100.", "relaxations with the learned potential PET-MAD, and not DFT (49 atoms): 109 s on 16 vCPUs (AMD EPYC).", "r²SCAN+rVV10 single point in our DFT code, 6 runs (108 to 109 atoms): 47 to 172 s each on 16 vCPUs (AMD EPYC, AMD EPYC 9755, Intel Xeon 6975P-C).", "r²SCAN+rVV10 relaxation in our DFT code, 18 runs (109 atoms): 158 to 604 s each on 16 vCPUs (AMD EPYC 9755, Intel Xeon 6975P-C, Intel Xeon Platinum 8488C).", "HSE06 single point in our DFT code (108 atoms): 20 s on one H200.", "HSE06 relaxation in our DFT code, 9 runs (109 atoms): 16 to 107 s each on one H100.", "r²SCAN+rVV10 search for a lower electronic state in our DFT code, 6 runs (109 atoms): 559 to 1,929 s each on 16 vCPUs (AMD EPYC 9755, Intel Xeon 6975P-C).", "HSE06 search for a lower electronic state in our DFT code, 5 runs (109 atoms): 64 to 78 s each on one H100.", "screened hybrid single point in our DFT code (108 atoms): 43 s on one H200.", "screened hybrid single point with a search for a lower electronic state in our DFT code, 4 runs (109 atoms): 52 to 173 s each on one H100.", "rev-vdW-DF2 single point in our DFT code (108 atoms): 37 s on 16 vCPUs (AMD EPYC).", "rev-vdW-DF2 relaxation with a search for a lower electronic state in our DFT code, 4 runs (109 atoms): 151 to 480 s each on 16 vCPUs (AMD EPYC 9755, Intel Xeon 6975P-C).", "r²SCAN+rVV10 spin–orbit single point in our DFT code (108 atoms): 20 s on one H200.", "r²SCAN+rVV10 spin–orbit single point with a search for a lower electronic state in our DFT code, 4 runs (109 atoms): 23 to 75 s each on one H100."]}